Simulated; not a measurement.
{"property": "adsorption energy", "adsorbate": "BF3", "adsorbate_name": "boron trifluoride", "adsorbate_formula": "BF3", "surface": "bare MgO(100)", "series": ["Adsorption of the compounds MF3 on bare MgO(100), changing the central atom M", "Adsorption of BF3 on bare oxides, changing the oxide"], "definition": "The energy of the slab with one adsorbate, less those of the relaxed clean slab and the free adsorbate, so that a negative one means binding. It has no zero-point, thermal or spin–orbit term.", "method": "Plane-wave PAW DFT, with a dipole correction and Gaussian smearing of 0.01 eV, extrapolated to none. r²SCAN+rVV10 relaxed the slabs at a cutoff of 570 eV with the Γ point. rev-vdW-DF2, RPBE-D3, HSE06-D3 and ωB97M-V are self-consistent single points on those structures, at 510 eV (570 for ωB97M-V). D3 is the dftd3 library's, with zero damping for RPBE and Becke–Johnson damping for HSE06. The free adsorbate is in a box, at Γ. The DFT code's cutoffs are the middle of a smooth edge, and its single points have its search for lower electronic states. The slab's runs have no spin, and that with the adsorbate was tested for a magnetic state.", "slab": "The slab was cut from the bulk crystal, with 3 planes, of which the lowest is held. Its back is bare and relaxed. Its cell has 48 Mg and 48 O, and one adsorbate on one side, which is 0.71 per nm².", "search": "The learned potential PET-MAD with D3 and another learned potential proposed poses from 208 starts and 48 further moves. DFT took a few steps in 3 trials, and went on to relax 1. The search was for the whole molecule, and didn't look for its reactions, whose products may lie much lower. Starts were put in contact, so a barrier may lie between the gas and a structure here.", "known_errors": "Against 25 measured energies of small molecules on bare MgO, TiO₂ and ZnO, r²SCAN+rVV10 passed our check. It missed them by 0.12 eV on average (20% of their mean), always binding too strongly, and changes between like cases by 0.08 eV (23%). The other methods' errors in the energies were 9% in rev-vdW-DF2, 17% in RPBE-D3, 24% in HSE06-D3 and 19% in ωB97M-V. None of those adsorbates had B or F, so this case counts as unchecked. In 76 adsorptions of molecules on silicon and, less often, its oxide and nitride, mostly weak ones, the mean differences from our values corrected to CCSD(T) were 8% (0.05 eV) for r²SCAN+rVV10, 10% for rev-vdW-DF2, 12% for ωB97M-V, 15% for RPBE-D3 and 17% for HSE06-D3. In 70 random cases, two searches that were at least as thorough as this one differed by over 0.05 eV in five (by up to 1.2 eV, or about 50%), and in a sixth only one of them found a minimum with the molecule whole. So a lower structure is missed in a few per cent or more. In 25 cases, 1.3 to 2 times the area moved the energy by 0.02 eV on average (1%), and 0.19 at most. In 27 cases on nine crystalline faces, a slab half as thick again moved it by 0.01 eV on average (1%) and 0.08 at most, but on rutile TiO₂(110) the thickness moved it by up to 0.3 eV (12%).", "adsorption_energy_eV": {"r²SCAN+rVV10": -2.31, "rev-vdW-DF2": -1.95, "RPBE-D3": -1.8, "HSE06-D3": -2.29, "ωB97M-V": -2.25}, "agreement": "The 5 functionals agree on the sign. They span 0.51 eV, or 22% of r²SCAN+rVV10's value.", "log10_of_the_desorption_rate_per_s": {"about": "Only an estimate, which takes the binding energy for the barrier. Its prefactor of 1e16 per second is assumed, and could be off by two or three powers of ten. Each 0.1 eV of error in the energy is about another, and r²SCAN+rVV10 mostly binds too strongly, so the true rate is probably higher, and may lie outside the range. A reaction may come first.", "150 °C": {"r²SCAN+rVV10": -12, "range_over_the_functionals": [-12, -5]}, "300 °C": {"r²SCAN+rVV10": -4, "range_over_the_functionals": [-4, 0]}}, "in_r²SCAN+rVV10": {"geometry": {"about": "A bond here is a distance within 0.4 Å of the sum of two covalent radii, or 0.3 Å with H.", "binding": "Its B is bonded to 1 O of the surface; 2 of its F are each bonded to 1 Mg of the surface.", "bonds_to_the_surface": {"adsorbate B (which had bonds to 3 F) to surface O (which had bonds to 5 Mg)": {"ang": [1.46], "bond_index_ICOBI": [0.91]}, "adsorbate F (which had bonds to 1 B) to surface Mg (which had bonds to 5 O)": {"ang": [2.06, 2.06], "bond_index_ICOBI": [0.08, 0.08]}}, "height_of_its_lowest_B_over_the_outermost_Mg_and_O_ang": 1.65, "its_most_changed_bonds_free_and_adsorbed_ang": {"B–F": [[1.311, 1.43], [1.311, 1.429], [1.311, 1.383]]}, "angles_free_and_adsorbed_deg": {"at its bonded B": [[120.0, 120.0, 120.0], [106.4, 110.5, 110.5]]}, "largest_move_in_the_slab_but_for_H_ang": {"O": 0.21}, "shortest_distance_to_its_periodic_images_ang": 9.58}, "parts_of_the_energy_eV": {"straining_the_slab": 0.56, "straining_the_adsorbate": 2.12, "joining_the_two_in_those_shapes": -4.99}, "rVV10's_term_within_the_whole_eV": -0.2, "bader_charges_e": {"net_on_the_adsorbate's_atoms": -0.14, "at_its_closest_bonds_before_and_after": {"adsorbate B (which had bonds to 3 F)": [2.51, 2.5], "surface O (which had bonds to 5 Mg)": [-1.74, -1.72], "adsorbate F (which had bonds to 1 B)": [-0.84, -0.88], "surface Mg (which had bonds to 5 O)": [1.74, 1.75]}}, "dipole_of_the_free_adsorbate_debye": 0.0, "shift_of_the_vacuum_level_on_adsorption_eV": 0.71, "vibrations": {"about": "Harmonic and unscaled. The slab is fixed but for atoms bonded to the adsorbate (unless 6.5 or more times as heavy as their partner), so some modes are partly the slab's. The zero-point change is with all of it fixed. The adsorbed list has only modes with over 12% of their kinetic energy on the adsorbate. Modes against the surface are rough, and those under 100 cm⁻¹ aren't listed.", "free_per_cm": [1465, 1461, 886, 684, 477, 476], "adsorbed_per_cm": [1135, 1001, 1000, 777, 571, 554, 551, 415, 394, 366, 240, 219, 151, 136], "change_of_zero_point_energy_on_adsorption_eV": 0.04}, "structure": {"about": "In Å, from the slab's nearest atom, with z along the outward normal.", "cell_ang": [[11.866, 0.0, 0.0], [0.0, 11.866, 0.0], [0.0, 0.0, 21.0]], "adsorbate": ["B -0.24 0.00 1.43", "F -1.03 1.14 1.77", "F -1.03 -1.15 1.77", "F 0.94 0.00 2.14"], "nearest_atoms_of_the_slab": ["O 0.00 0.00 0.00", "Mg -1.59 -1.58 -0.16", "Mg -1.59 1.58 -0.16", "Mg 1.53 -1.54 -0.22", "Mg 1.53 1.54 -0.22", "O -0.01 -2.98 -0.24", "O -0.01 2.98 -0.24", "O -3.01 0.00 -0.24", "O 2.95 0.00 -0.23", "O -3.02 -3.00 -0.22", "O -3.02 2.99 -0.22", "Mg -0.04 0.00 -2.36"]}}, "orbital_levels_from_the_vacuum_eV": {"about": "A thin slab's edges differ from a thick crystal's, and may be those of either face. An empty level within 1.2 eV of the vacuum is left out.", "r²SCAN+rVV10": {"clean_slab_over_the_whole_zone": {"highest_filled": -5.45, "lowest_empty": -1.36}, "free_adsorbate": {"highest_filled": -10.54}, "with_the_adsorbate_on_the_mesh": {"highest_filled": -6.15, "lowest_empty": -1.96, "shares_of_those_on_the_adsorbate": [0.0, 0.01]}}, "HSE06": {"clean_slab_over_the_whole_zone": {"highest_filled": -6.1, "lowest_empty": -1.22}, "free_adsorbate": {"highest_filled": -11.84}, "with_the_adsorbate_on_the_mesh": {"highest_filled": -6.85, "lowest_empty": -1.86, "shares_of_those_on_the_adsorbate": [0.0, 0.01]}}}, "runs_below": "They are those on the slab with its adsorbate, and any that ran out of memory. The references' had like inputs, and are left out with their warnings. The first steps were stopped after six on purpose, which the DFT code can call a failure.", "run_times": ["relaxations with a learned potential, and not DFT (100 atoms): 13 s on one shared H100.", "search for poses with the learned potential PET-MAD-S 1.6.0 and D3 (100 atoms): 856 s on 16 vCPUs (AMD EPYC).", "r²SCAN+rVV10 first steps from several poses in the DFT code (100 atoms): 368 s on 8 vCPUs (Intel Xeon).", "r²SCAN+rVV10 forces at displaced structures, for vibrations, in the DFT code (100 atoms): 899 s on 8 vCPUs (AMD EPYC).", "r²SCAN+rVV10 single point (100 atoms): 198 s on 8 vCPUs (Intel Xeon).", "rev-vdW-DF2 and RPBE single points (100 atoms): 41 s on 8 vCPUs (AMD EPYC).", "HSE06 single point (100 atoms): 335 s on 8 vCPUs (AMD EPYC).", "ωB97M-V single point (100 atoms): 929 s on 8 vCPUs (Intel Xeon)."]}